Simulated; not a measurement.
{"series": "Ions by the loss of Cl from MH2Cl3, in the gas", "what_changes": "the central atom, M", "about": "These values are gathered from the members' own records, and the series may have further members that aren't given here. A pair of members is compared in the methods that have both. The methods disagree on it if two put it in opposite orders, each by more than any stated margin, and it's otherwise too close to tell if one is within that margin. Signs are counted likewise. A percentage is null where the mean size is within the margin. Agreement between methods doesn't show that they're right.", "quantities": [{"quantity": "the threshold at 0 K of dissociative attachment, with the electron on what is lost, in eV", "methods_and_checks": ["A threshold is the least energy that an electron has to bring for the parts at rest, with no barrier or resonance calculated, and a negative one means that the step gives out energy. Single points in PySCF, in a triple-zeta basis with diffuse functions (quadruple zeta for CCSD(T)), on ωB97X-D3(BJ) structures, with a shared spin–orbit shift and, unless the value is vertical, zero-point energy. A member may never have been made. Each ion has the lowest form that any start reached. Other isomers weren't searched for, and may lie lower. Thresholds of attachment aren't checked against measurements."], "members": [{"member": "e⁻ + TaH2Cl3 → TaH2Cl2 + Cl⁻", "ωB97M-V": 0.49, "PBE0-D3(BJ)": 0.68, "r²SCAN-D4": 0.76, "B2GP-PLYP-D3(BJ)": 0.72, "CCSD(T)": 0.62}, {"member": "e⁻ + MoH2Cl3 → MoH2Cl2 + Cl⁻", "ωB97M-V": -0.37, "PBE0-D3(BJ)": -0.21, "r²SCAN-D4": -0.19, "B2GP-PLYP-D3(BJ)": -0.15, "CCSD(T)": -0.22}, {"member": "e⁻ + WH2Cl3 → WH2Cl2 + Cl⁻", "note": "WH2Cl3 keeps 1 imaginary mode, of up to 92i cm⁻¹, which pushing the atoms that way didn't remove.", "ωB97M-V": -0.1, "PBE0-D3(BJ)": 0.08, "r²SCAN-D4": 0.12, "B2GP-PLYP-D3(BJ)": 0.13, "CCSD(T)": 0.04}], "agreement": {"margin": 0.05, "all methods": {"on_each_member's_sign": {"agree": 2, "disagree": 1}, "on_each_pair's_order": {"agree": 3, "disagree": 0}}, "PBE0-D3(BJ) against ωB97M-V": {"on_each_member's_sign": {"agree": 2, "disagree": 1}, "on_each_pair's_order": {"agree": 3, "disagree": 0}, "mean_difference": 0.177, "mean_absolute_difference_as_percent_of_the_mean_size": 55.2, "mean_absolute_difference_in_changes_between_members_as_percent_of_their_mean_size": 3.5}, "r²SCAN-D4 against ωB97M-V": {"on_each_member's_sign": {"agree": 2, "disagree": 1}, "on_each_pair's_order": {"agree": 3, "disagree": 0}, "mean_difference": 0.223, "mean_absolute_difference_as_percent_of_the_mean_size": 69.8, "mean_absolute_difference_in_changes_between_members_as_percent_of_their_mean_size": 10.5}, "B2GP-PLYP-D3(BJ) against ωB97M-V": {"on_each_member's_sign": {"agree": 2, "disagree": 1}, "on_each_pair's_order": {"agree": 3, "disagree": 0}, "mean_difference": 0.227, "mean_absolute_difference_as_percent_of_the_mean_size": 70.8, "mean_absolute_difference_in_changes_between_members_as_percent_of_their_mean_size": 1.2}, "CCSD(T) against ωB97M-V": {"on_each_member's_sign": {"agree": 2, "disagree": 0, "too_close_to_tell": 1}, "on_each_pair's_order": {"agree": 3, "disagree": 0}, "mean_difference": 0.14, "mean_absolute_difference_as_percent_of_the_mean_size": 43.8, "mean_absolute_difference_in_changes_between_members_as_percent_of_their_mean_size": 2.3}}}, {"quantity": "the threshold at 0 K of dissociative ionisation, in eV", "methods_and_checks": ["A threshold is the least energy that an electron has to bring for the parts at rest, with no barrier or resonance calculated, and a negative one means that the step gives out energy. Single points in PySCF, in a triple-zeta basis with diffuse functions (quadruple zeta for CCSD(T)), on ωB97X-D3(BJ) structures, with a shared spin–orbit shift and, unless the value is vertical, zero-point energy. A member may never have been made. Each ion has the lowest form that any start reached. Other isomers weren't searched for, and may lie lower. The check that follows covers only the members that are marked as within it. On 16 measured thresholds of dissociative ionisation (of halomethanes, three hydrides and three carbonyls), ωB97M-V is off by a mean of 0.25 eV (2.1%), which passes the limit of 3% that was set beforehand, as do its trends."], "members": [{"member": "e⁻ + TaH2Cl3 → TaH2Cl2⁺ + Cl + 2 e⁻", "ωB97M-V": 11.85, "PBE0-D3(BJ)": 11.9, "r²SCAN-D4": 11.98, "B2GP-PLYP-D3(BJ)": 11.88, "CCSD(T)": 11.86}, {"member": "e⁻ + MoH2Cl3 → MoH2Cl2⁺ (rearranged) + Cl + 2 e⁻", "note": "MoH2Cl2⁺ has 1 new H–H contact at a bonding distance (0.79 Å). So this value isn't comparable with an intact ion's. The methods disagree on the spin of MoH2Cl2⁺: the doublet is lower in r²SCAN-D4, by up to 0.07 eV. The relaxed MoH2Cl2⁺ is taken as the quartet in every method.", "ωB97M-V": 11.94, "PBE0-D3(BJ)": 11.97, "r²SCAN-D4": 12.16, "B2GP-PLYP-D3(BJ)": 12.03, "CCSD(T)": 12.05}, {"member": "e⁻ + WH2Cl3 → WH2Cl2⁺ + Cl + 2 e⁻", "note": "WH2Cl3 keeps 1 imaginary mode, of up to 92i cm⁻¹, which pushing the atoms that way didn't remove.", "ωB97M-V": 11.72, "PBE0-D3(BJ)": 11.79, "r²SCAN-D4": 11.8, "B2GP-PLYP-D3(BJ)": 11.72, "CCSD(T)": 11.71}], "agreement": {"margin": 0.05, "all methods": {"on_each_member's_sign": {"agree": 3, "disagree": 0}, "on_each_pair's_order": {"agree": 3, "disagree": 0}}, "PBE0-D3(BJ) against ωB97M-V": {"on_each_member's_sign": {"agree": 3, "disagree": 0}, "on_each_pair's_order": {"agree": 3, "disagree": 0}, "mean_difference": 0.05, "mean_absolute_difference_as_percent_of_the_mean_size": 0.4, "mean_absolute_difference_in_changes_between_members_as_percent_of_their_mean_size": 18.2}, "r²SCAN-D4 against ωB97M-V": {"on_each_member's_sign": {"agree": 3, "disagree": 0}, "on_each_pair's_order": {"agree": 3, "disagree": 0}, "mean_difference": 0.143, "mean_absolute_difference_as_percent_of_the_mean_size": 1.2, "mean_absolute_difference_in_changes_between_members_as_percent_of_their_mean_size": 63.6}, "B2GP-PLYP-D3(BJ) against ωB97M-V": {"on_each_member's_sign": {"agree": 3, "disagree": 0}, "on_each_pair's_order": {"agree": 3, "disagree": 0}, "mean_difference": 0.04, "mean_absolute_difference_as_percent_of_the_mean_size": 0.3, "mean_absolute_difference_in_changes_between_members_as_percent_of_their_mean_size": 40.9}, "CCSD(T) against ωB97M-V": {"on_each_member's_sign": {"agree": 3, "disagree": 0}, "on_each_pair's_order": {"agree": 3, "disagree": 0}, "mean_difference": 0.0367, "mean_absolute_difference_as_percent_of_the_mean_size": 0.4, "mean_absolute_difference_in_changes_between_members_as_percent_of_their_mean_size": 54.5}}}, {"quantity": "the threshold at 0 K of dissociative attachment, with the electron on what remains, in eV", "methods_and_checks": ["A threshold is the least energy that an electron has to bring for the parts at rest, with no barrier or resonance calculated, and a negative one means that the step gives out energy. Single points in PySCF, in a triple-zeta basis with diffuse functions (quadruple zeta for CCSD(T)), on ωB97X-D3(BJ) structures, with a shared spin–orbit shift and, unless the value is vertical, zero-point energy. A member may never have been made. Each ion has the lowest form that any start reached. Other isomers weren't searched for, and may lie lower. Thresholds of attachment aren't checked against measurements."], "members": [{"member": "e⁻ + TaH2Cl3 → TaH2Cl2⁻ + Cl", "ωB97M-V": 2.64, "PBE0-D3(BJ)": 2.81, "r²SCAN-D4": 2.97, "B2GP-PLYP-D3(BJ)": 2.94, "CCSD(T)": 2.78}, {"member": "e⁻ + MoH2Cl3 → MoH2Cl2⁻ + Cl", "ωB97M-V": 0.74, "PBE0-D3(BJ)": 0.94, "r²SCAN-D4": 1.11, "B2GP-PLYP-D3(BJ)": 1.01, "CCSD(T)": 0.84}, {"member": "e⁻ + WH2Cl3 → WH2Cl2⁻ + Cl", "note": "WH2Cl3 keeps 1 imaginary mode, of up to 92i cm⁻¹, which pushing the atoms that way didn't remove.", "ωB97M-V": 1.67, "PBE0-D3(BJ)": 1.85, "r²SCAN-D4": 2.02, "B2GP-PLYP-D3(BJ)": 1.94, "CCSD(T)": 1.73}], "agreement": {"margin": 0.05, "all methods": {"on_each_member's_sign": {"agree": 3, "disagree": 0}, "on_each_pair's_order": {"agree": 3, "disagree": 0}}, "PBE0-D3(BJ) against ωB97M-V": {"on_each_member's_sign": {"agree": 3, "disagree": 0}, "on_each_pair's_order": {"agree": 3, "disagree": 0}, "mean_difference": 0.183, "mean_absolute_difference_as_percent_of_the_mean_size": 10.9, "mean_absolute_difference_in_changes_between_members_as_percent_of_their_mean_size": 1.6}, "r²SCAN-D4 against ωB97M-V": {"on_each_member's_sign": {"agree": 3, "disagree": 0}, "on_each_pair's_order": {"agree": 3, "disagree": 0}, "mean_difference": 0.35, "mean_absolute_difference_as_percent_of_the_mean_size": 20.8, "mean_absolute_difference_in_changes_between_members_as_percent_of_their_mean_size": 2.1}, "B2GP-PLYP-D3(BJ) against ωB97M-V": {"on_each_member's_sign": {"agree": 3, "disagree": 0}, "on_each_pair's_order": {"agree": 3, "disagree": 0}, "mean_difference": 0.28, "mean_absolute_difference_as_percent_of_the_mean_size": 16.6, "mean_absolute_difference_in_changes_between_members_as_percent_of_their_mean_size": 1.6}, "CCSD(T) against ωB97M-V": {"on_each_member's_sign": {"agree": 3, "disagree": 0}, "on_each_pair's_order": {"agree": 3, "disagree": 0}, "mean_difference": 0.1, "mean_absolute_difference_as_percent_of_the_mean_size": 5.9, "mean_absolute_difference_in_changes_between_members_as_percent_of_their_mean_size": 4.2}}}]}